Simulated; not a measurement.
{"material": "monolayer SnSe₂ on Cr(110)", "family": "contacts to monolayer semiconductors", "design": {"channel": "SnSe2", "contact": "Cr", "face": null}, "system": "monolayer SnSe₂ on Cr(110)", "channel": "SnSe₂", "contact": "Cr", "contact_structure": "bcc", "contact_face": "(110)", "method": "One unstrained sheet on a slab of the contact, relaxed in r²SCAN+rVV10 by our DFT code, with 0.1 eV of Gaussian smearing, from a structure that the learned potential PET-MAD had chosen and relaxed. The free sheet's HSE06 band edges, with spin–orbit shifts from r²SCAN in VASP, are placed by the electrostatic potential at the sheet's innermost atoms. The values are the cells' weighted mean.", "check_against_measurements": {"summary": "Against published spectra of 18 monolayers on clean conductors (such as those of Bruix et al.), hole barriers were 0.20 eV off (root mean square, and 0.64 at worst), and the change from one channel to another 0.13 eV off, while three monolayer transistors' electron barriers (Xing et al. and Liu et al.) were 0.16 to 0.63 eV under the calculated ones. The change from one contact to another is much less sure: in those spectra it was 0.23 eV off, no better than predicting no change (0.20), and in devices, mostly of thicker flakes that were calculated as one sheet, it was 0.34 eV off against 0.42, a gain that rests on one laboratory's series, with only 5 of 14 large calculated changes measured at half their size or more. One more measured contact gave no result, as its relaxation didn't settle. A later comparison, with one spectrum each of MoSSe, WSSe, PtTe₂, phosphorene, arsenene and PbI₂ (such as that of Sakano et al.), was worse: their hole barriers were 0.38 eV off (0.73 for phosphorene), and a change of channel 0.41 eV, against 0.73 for predicting none. Beyond those, only the dichalcogenides of Mo and W, PtSe₂, InSe and GaSe were compared. The other properties, the metallic compounds and most of the other contacts weren't.", "properties": {"electron barrier": {"bar": "missed, with an error of 0.23 eV in a change of contact in spectra, against 0.20 for predicting no change, though it met the bar in devices and, over all the spectra, for a change of channel", "least_change_taken_as_resolved": "0.45 eV"}, "hole barrier": {"bar": "missed, with an error of 0.23 eV in a change of contact in spectra, against 0.20 for predicting no change, though it met the bar in devices and, over all the spectra, for a change of channel", "least_change_taken_as_resolved": "0.45 eV"}}, "failed": {"a barrier's change between two contacts, against spectra": "an error in a change of 0.23 eV, against a bar of 0.40 and 0.20 for predicting no change, though it beat that against devices"}}, "limits": "This is an ideal, clean and static contact to an undoped sheet, unlike a metal that is evaporated straight onto one. The free sheet's edges are moved rigidly, which leaves out the contact's screening of the gap and the mixing of their states. Barriers read from transistors can be far lower. Only pure Fe, Co and Ni have spin, and no charge density wave is looked for, though a contact's free top layer can relax into one. The sheet can shift one thin slab's work function by up to about 0.3 eV.", "caution": "Some of these results are doubtful; see the notes after them.", "definitions": "The electron barrier is the sheet's conduction edge less the Fermi level, and the hole barrier the Fermi level less its valence edge. The spacing is between the two facing planes of atoms. The work of separation parts the two without letting either relax.", "free_sheet": {"structure": "1T", "lattice_A": [3.816, 3.816], "ionisation_energy_eV": 6.482, "electron_affinity_eV": 5.047}, "values": {"electron_barrier_eV": 0.526, "hole_barrier_eV": 0.909, "work_function_of_slab_underside_eV": 5.011, "vacuum_level_change_on_adding_sheet_eV": 0.534, "rigid_work_of_separation_J_per_m2": 6.308, "spacing_between_outer_planes_A": 1.868}, "cells": [{"contact_thickness": "5 planes", "contact_strains": [0.0407, -0.0441], "area_A2": 50.45, "weight": 0.5, "values": {"electron_barrier_eV": 0.534, "hole_barrier_eV": 0.901, "work_function_of_slab_underside_eV": 5.007, "vacuum_level_change_on_adding_sheet_eV": 0.545, "rigid_work_of_separation_J_per_m2": 6.325, "spacing_between_outer_planes_A": 1.869}, "largest_force_eV_per_A": 0.026, "structure_from_learned_potential": {"cell_A": [[0.0, 6.61, 0.0], [-7.632, 0.0, 0.0], [0.0, 0.0, 28.495]], "symbols": ["Sn", "Se", "Se", "Sn", "Se", "Se", "Sn", "Se", "Se", "Sn", "Se", "Se", "Cr", "Cr", "Cr", "Cr", "Cr", "Cr", "Cr", "Cr", "Cr", "Cr", "Cr", "Cr", "Cr", "Cr", "Cr", "Cr", "Cr", "Cr", "Cr", "Cr", "Cr", "Cr", "Cr", "Cr", "Cr", "Cr", "Cr", "Cr", "Cr", "Cr", "Cr", "Cr", "Cr", "Cr", "Cr", "Cr", "Cr", "Cr", "Cr", "Cr", "Cr", "Cr", "Cr", "Cr", "Cr"], "positions_A": [[-4.415, 5.904, 19.72], [-4.588, 8.145, 21.203], [-1.944, 7.631, 16.731], [-6.55, 9.205, 19.698], [-6.408, 11.454, 21.183], [-4.85, 10.019, 16.739], [-0.807, 5.978, 19.84], [-0.745, 8.171, 21.406], [1.468, 7.023, 16.76], [-2.603, 9.35, 19.852], [-2.638, 11.486, 21.495], [-0.624, 10.594, 16.753], [-1.758, 4.448, 14.79], [-0.863, 2.254, 14.958], [-0.1, 0.03, 15.018], [-4.184, 4.444, 14.795], [-3.394, 2.209, 15.002], [-2.594, -0.042, 14.799], [-6.682, 4.378, 15.023], [-5.91, 2.148, 14.968], [-5.026, -0.039, 14.791], [-0.848, 5.508, 12.901], [0.0, 3.305, 12.901], [-6.784, 1.102, 12.901], [-3.392, 5.508, 12.901], [-2.544, 3.305, 12.901], [-1.696, 1.102, 12.901], [-5.936, 5.508, 12.901], [-5.088, 3.305, 12.901], [-4.24, 1.102, 12.901], [0.0, 0.0, 10.898], [-6.784, 4.407, 10.898], [-5.936, 2.203, 10.898], [-2.544, 0.0, 10.898], [-1.696, 4.407, 10.898], [-0.848, 2.203, 10.898], [-5.088, 0.0, 10.898], [-4.24, 4.407, 10.898], [-3.392, 2.203, 10.898], [-6.784, 1.102, 8.894], [-5.936, 5.508, 8.894], [-5.088, 3.305, 8.894], [-1.696, 1.102, 8.894], [-0.848, 5.508, 8.894], [0.0, 3.305, 8.894], [-4.24, 1.102, 8.894], [-3.392, 5.508, 8.894], [-2.544, 3.305, 8.894], [-5.936, 2.203, 7.0], [-5.088, 0.0, 7.0], [-4.24, 4.407, 7.0], [-0.848, 2.203, 7.0], [0.0, 0.0, 7.0], [-6.784, 4.407, 7.0], [-3.392, 2.203, 7.0], [-2.544, 0.0, 7.0], [-1.696, 4.407, 7.0]]}, "structure_after_dft": {"cell_A": [[0.0, 6.61, 0.0], [-7.632, 0.0, 0.0], [0.0, 0.0, 28.495]], "symbols": ["Sn", "Se", "Se", "Sn", "Se", "Se", "Sn", "Se", "Se", "Sn", "Se", "Se", "Cr", "Cr", "Cr", "Cr", "Cr", "Cr", "Cr", "Cr", "Cr", "Cr", "Cr", "Cr", "Cr", "Cr", "Cr", "Cr", "Cr", "Cr", "Cr", "Cr", "Cr", "Cr", "Cr", "Cr", "Cr", "Cr", "Cr", "Cr", "Cr", "Cr", "Cr", "Cr", "Cr", "Cr", "Cr", "Cr", "Cr", "Cr", "Cr", "Cr", "Cr", "Cr", "Cr", "Cr", "Cr"], "positions_A": [[-4.45, 5.927, 19.894], [-4.552, 8.147, 21.431], [-1.929, 7.567, 16.712], [-6.494, 9.24, 19.908], [-6.398, 11.468, 21.434], [-4.819, 10.036, 16.715], [-0.732, 5.967, 19.958], [-0.74, 8.163, 21.524], [1.472, 7.075, 16.745], [-2.618, 9.305, 19.955], [-2.604, 11.472, 21.559], [-0.628, 10.533, 16.748], [-1.759, 4.457, 14.798], [-0.885, 2.261, 14.937], [-0.025, 0.031, 14.929], [-4.222, 4.421, 14.744], [-3.39, 2.2, 14.927], [-2.564, -0.015, 14.744], [-6.764, 4.379, 14.939], [-5.906, 2.145, 14.94], [-5.025, -0.051, 14.794], [-0.848, 5.508, 12.882], [0.0, 3.305, 12.882], [-6.784, 1.102, 12.882], [-3.392, 5.508, 12.882], [-2.544, 3.305, 12.882], [-1.696, 1.102, 12.882], [-5.936, 5.508, 12.882], [-5.088, 3.305, 12.882], [-4.24, 1.102, 12.882], [0.0, 0.0, 10.889], [-6.784, 4.407, 10.889], [-5.936, 2.203, 10.889], [-2.544, 0.0, 10.889], [-1.696, 4.407, 10.889], [-0.848, 2.203, 10.889], [-5.088, 0.0, 10.889], [-4.24, 4.407, 10.889], [-3.392, 2.203, 10.889], [-6.784, 1.102, 8.879], [-5.936, 5.508, 8.879], [-5.088, 3.305, 8.879], [-1.696, 1.102, 8.879], [-0.848, 5.508, 8.879], [0.0, 3.305, 8.879], [-4.24, 1.102, 8.879], [-3.392, 5.508, 8.879], [-2.544, 3.305, 8.879], [-5.936, 2.203, 6.968], [-5.088, 0.0, 6.968], [-4.24, 4.407, 6.968], [-0.848, 2.203, 6.968], [0.0, 0.0, 6.968], [-6.784, 4.407, 6.968], [-3.392, 2.203, 6.968], [-2.544, 0.0, 6.968], [-1.696, 4.407, 6.968]]}}, {"contact_thickness": "6 planes", "contact_strains": [0.0407, -0.0441], "area_A2": 50.45, "weight": 0.5, "values": {"electron_barrier_eV": 0.518, "hole_barrier_eV": 0.917, "work_function_of_slab_underside_eV": 5.015, "vacuum_level_change_on_adding_sheet_eV": 0.522, "rigid_work_of_separation_J_per_m2": 6.292, "spacing_between_outer_planes_A": 1.868}, "largest_force_eV_per_A": 0.026, "structure_from_learned_potential": {"cell_A": [[0.0, 6.61, 0.0], [-7.632, 0.0, 0.0], [0.0, 0.0, 30.508]], "symbols": ["Sn", "Se", "Se", "Sn", "Se", "Se", "Sn", "Se", "Se", "Sn", "Se", "Se", "Cr", "Cr", "Cr", "Cr", "Cr", "Cr", "Cr", "Cr", "Cr", "Cr", "Cr", "Cr", "Cr", "Cr", "Cr", "Cr", "Cr", "Cr", "Cr", "Cr", "Cr", "Cr", "Cr", "Cr", "Cr", "Cr", "Cr", "Cr", "Cr", "Cr", "Cr", "Cr", "Cr", "Cr", "Cr", "Cr", "Cr", "Cr", "Cr", "Cr", "Cr", "Cr", "Cr", "Cr", "Cr", "Cr", "Cr", "Cr", "Cr", "Cr", "Cr", "Cr", "Cr", "Cr"], "positions_A": [[-11.208, 3.692, 21.733], [-11.377, 5.931, 23.218], [-8.726, 5.426, 18.732], [-13.334, 6.994, 21.709], [-13.202, 9.243, 23.198], [-11.634, 7.813, 18.739], [-7.599, 3.762, 21.849], [-7.533, 5.958, 23.411], [-5.315, 4.822, 18.759], [-9.395, 7.139, 21.865], [-9.43, 9.275, 23.508], [-7.408, 8.395, 18.752], [-1.746, 4.365, 16.799], [-0.911, 2.244, 16.789], [-0.014, 0.051, 16.959], [-4.178, 4.367, 16.79], [-3.336, 2.24, 16.796], [-2.544, 0.005, 17.002], [-6.885, 4.436, 17.019], [-5.833, 2.174, 17.021], [-5.063, -0.053, 16.968], [-0.848, 5.508, 14.902], [0.0, 3.305, 14.902], [-6.784, 1.102, 14.902], [-3.392, 5.508, 14.902], [-2.544, 3.305, 14.902], [-1.696, 1.102, 14.902], [-5.936, 5.508, 14.902], [-5.088, 3.305, 14.902], [-4.24, 1.102, 14.902], [0.0, 0.0, 12.899], [-6.784, 4.407, 12.899], [-5.936, 2.203, 12.899], [-2.544, 0.0, 12.899], [-1.696, 4.407, 12.899], [-0.848, 2.203, 12.899], [-5.088, 0.0, 12.899], [-4.24, 4.407, 12.899], [-3.392, 2.203, 12.899], [-6.784, 1.102, 10.898], [-5.936, 5.508, 10.898], [-5.088, 3.305, 10.898], [-1.696, 1.102, 10.898], [-0.848, 5.508, 10.898], [0.0, 3.305, 10.898], [-4.24, 1.102, 10.898], [-3.392, 5.508, 10.898], [-2.544, 3.305, 10.898], [-5.936, 2.203, 8.893], [-5.088, 0.0, 8.893], [-4.24, 4.407, 8.893], [-0.848, 2.203, 8.893], [0.0, 0.0, 8.893], [-6.784, 4.407, 8.893], [-3.392, 2.203, 8.893], [-2.544, 0.0, 8.893], [-1.696, 4.407, 8.893], [-5.088, 3.305, 7.0], [-4.24, 1.102, 7.0], [-3.392, 5.508, 7.0], [0.0, 3.305, 7.0], [-6.784, 1.102, 7.0], [-5.936, 5.508, 7.0], [-2.544, 3.305, 7.0], [-1.696, 1.102, 7.0], [-0.848, 5.508, 7.0]]}, "structure_after_dft": {"cell_A": [[0.0, 6.61, 0.0], [-7.632, 0.0, 0.0], [0.0, 0.0, 30.508]], "symbols": ["Sn", "Se", "Se", "Sn", "Se", "Se", "Sn", "Se", "Se", "Sn", "Se", "Se", "Cr", "Cr", "Cr", "Cr", "Cr", "Cr", "Cr", "Cr", "Cr", "Cr", "Cr", "Cr", "Cr", "Cr", "Cr", "Cr", "Cr", "Cr", "Cr", "Cr", "Cr", "Cr", "Cr", "Cr", "Cr", "Cr", "Cr", "Cr", "Cr", "Cr", "Cr", "Cr", "Cr", "Cr", "Cr", "Cr", "Cr", "Cr", "Cr", "Cr", "Cr", "Cr", "Cr", "Cr", "Cr", "Cr", "Cr", "Cr", "Cr", "Cr", "Cr", "Cr", "Cr", "Cr"], "positions_A": [[-11.238, 3.723, 21.898], [-11.339, 5.942, 23.438], [-8.721, 5.374, 18.718], [-13.28, 7.035, 21.912], [-13.186, 9.265, 23.437], [-11.596, 7.822, 18.72], [-7.52, 3.763, 21.959], [-7.528, 5.959, 23.526], [-5.316, 4.871, 18.749], [-9.406, 7.101, 21.96], [-9.391, 9.268, 23.563], [-7.409, 8.33, 18.752], [-1.723, 4.385, 16.756], [-0.908, 2.257, 16.803], [-0.039, 0.056, 16.94], [-4.18, 4.352, 16.798], [-3.366, 2.224, 16.758], [-2.542, -0.003, 16.934], [-6.814, 4.447, 16.932], [-5.912, 2.166, 16.941], [-5.057, -0.056, 16.943], [-0.848, 5.508, 14.885], [0.0, 3.305, 14.885], [-6.784, 1.102, 14.885], [-3.392, 5.508, 14.885], [-2.544, 3.305, 14.885], [-1.696, 1.102, 14.885], [-5.936, 5.508, 14.885], [-5.088, 3.305, 14.885], [-4.24, 1.102, 14.885], [0.0, 0.0, 12.89], [-6.784, 4.407, 12.89], [-5.936, 2.203, 12.89], [-2.544, 0.0, 12.89], [-1.696, 4.407, 12.89], [-0.848, 2.203, 12.89], [-5.088, 0.0, 12.89], [-4.24, 4.407, 12.89], [-3.392, 2.203, 12.89], [-6.784, 1.102, 10.892], [-5.936, 5.508, 10.892], [-5.088, 3.305, 10.892], [-1.696, 1.102, 10.892], [-0.848, 5.508, 10.892], [0.0, 3.305, 10.892], [-4.24, 1.102, 10.892], [-3.392, 5.508, 10.892], [-2.544, 3.305, 10.892], [-5.936, 2.203, 8.881], [-5.088, 0.0, 8.881], [-4.24, 4.407, 8.881], [-0.848, 2.203, 8.881], [0.0, 0.0, 8.881], [-6.784, 4.407, 8.881], [-3.392, 2.203, 8.881], [-2.544, 0.0, 8.881], [-1.696, 4.407, 8.881], [-5.088, 3.305, 6.97], [-4.24, 1.102, 6.97], [-3.392, 5.508, 6.97], [0.0, 3.305, 6.97], [-6.784, 1.102, 6.97], [-5.936, 5.508, 6.97], [-2.544, 3.305, 6.97], [-1.696, 1.102, 6.97], [-0.848, 5.508, 6.97]]}}], "notes_on_the_results": {"notes": ["a bond in the sheet has changed by over 10%, so the barriers only say where the free sheet's edges would lie"]}, "run_times": ["starting structure from the learned potential PET-MAD, 2 runs (57 to 66 atoms): 50 to 57 s each on 16 vCPUs (AMD EPYC).", "r²SCAN+rVV10 relaxation in our DFT code, 2 runs (57 to 66 atoms): 499 to 592 s each on 16 vCPUs (AMD EPYC, Intel Xeon).", "r²SCAN+rVV10 single point in our DFT code, 2 runs (57 to 66 atoms): 193 to 226 s each on 16 vCPUs (AMD EPYC).", "r²SCAN+rVV10 single points on the whole and its two parts in our DFT code, 2 runs (57 to 66 atoms): 198 to 205 s each on 16 vCPUs (AMD EPYC)."]}